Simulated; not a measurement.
{"formula": "GdNi2GeSi", "space_group": "I4mm", "property": "orbital make-up of the electronic states", "method": {"name": "r²SCAN, with Löwdin's projections of the states", "program": "our DFT code", "known_error": "In our tests on 61 crystals, our DFT code and VASP agreed within 0.05 eV on a centre and 1 point on a share nine times in ten, but another choice of orbitals often changes a share by 10 to 60% of itself, and typically moves a centre by 0.1 eV, or by 0.3 for an early metal's d and 0.7 for a metal's p."}, "notes": ["Our DFT code projects the states on free atoms' orbitals, made orthogonal by Löwdin's method, and our own script averages over energy, so counts and shares are approximate.", "A shell's centre is the mean energy of the middle 80% of its filled states, over all its element's atoms, and its marks are the means around their 10% and 90% points. Its count includes its share of the bonds, so a formally empty shell has one too.", "r²SCAN puts Gd's filled 4f states about 3 eV too high, and its empty ones too low.", "Energies are from the Fermi level, and states are counted down to −12 eV, or −17 for Gd 5d, Ge 4s, Ge 4p and Si 3p. A shell may have gaps between its marks, so its centre is a mean and needn't be a level. Weight in a distant band can pull a mark far out, and the centre too.", "Densities of states are of both spins, and are converged to about 5%, except beside narrow peaks and in dips. Those at the Fermi level are averaged over about 0.1 eV, so beside a steep edge they take in its tail.", "The rest of the states lies in shells that aren't named, such as most elements' outer s, or in no orbital, as between the atoms. Most metals' empty p shells aren't projected on, so their neighbours' counts and shares take in part of that weight.", "The d shell of Gd is wide enough to take in part of the neighbours' states, so its weight in the filled states and at the Fermi level can be too high.", "These states are calculated without spin–orbit coupling, which would split Gd 4f.", "The remaining notes are on the crystal's structure and ground state.", "r²SCAN can choose the wrong magnetic order in a metal."], "values": {"filled_shells": {"Gd 5d": {"electrons_per_atom": 2.3, "centre_eV": -2.88, "lower_mark_eV": -8.5, "upper_mark_eV": -0.3}, "Gd 4f": {"electrons_per_atom": 7.0, "centre_eV": -5.07, "lower_mark_eV": -5.2, "upper_mark_eV": -5.0}, "Ni 3d": {"electrons_per_atom": 8.9, "centre_eV": -2.2, "lower_mark_eV": -3.7, "upper_mark_eV": -0.8}, "Ge 4s": {"electrons_per_atom": 1.4, "centre_eV": -9.36, "lower_mark_eV": -10.8, "upper_mark_eV": -5.0}, "Ge 4p": {"electrons_per_atom": 3.1, "centre_eV": -3.5, "lower_mark_eV": -6.3, "upper_mark_eV": -0.9}, "Si 3p": {"electrons_per_atom": 3.0, "centre_eV": -3.62, "lower_mark_eV": -6.3, "upper_mark_eV": -1.0}}, "states_at_the_fermi_level_per_eV_per_atom": 0.66, "mean_states_per_eV_per_atom_in_ranges_from_the_fermi_level": {"−1.5 to 0 eV": 0.72, "−0.3 to 0 eV": 0.7, "0 to 0.3 eV": 0.52, "0 to 1.5 eV": 0.35}, "shares_at_the_fermi_level_percent": {"Ni 3d": 48, "Gd 5d": 22, "Ge 4p": 11, "Si 3p": 10, "Ge 4s": 1, "Gd 4f": 1, "the rest": 7}, "states_at_the_fermi_level_per_eV_per_atom_of_its_element": {"Gd 5d": 0.73, "Gd 4f": 0.035, "Ni 3d": 0.78, "Ge 4s": 0.041, "Ge 4p": 0.37, "Si 3p": 0.32}}, "structure": {"cell": {"a": 4.012, "c": 9.652}, "sites": [["Gd", "2a", 0, 0, 0], ["Ni", "4b", 0, 0.5, 0.2442], ["Ge", "2a", 0, 0, 0.3724], ["Si", "2a", 0, 0, 0.6322]], "relaxed_in": "r²SCAN", "starting_structure": "a calculated one from the Open Quantum Materials Database"}, "ground_state": {"method": "r²SCAN", "program": "our DFT code", "energy_above_hull_meV_per_atom": 0, "magnetic_order": "antiferromagnetic"}, "notes_on_the_results": {"notes": ["Within 1.5 eV of the Fermi level the density of states, per eV and atom and averaged over about 0.1 eV, is highest (1.09) at −0.40 eV. It stays above half of that from −0.72 to +0.13 eV. Within 1.5 eV of the Fermi level it is lowest (0.18) at +1.40 eV."]}, "run_times": {"this_property": ["Our DFT code, r²SCAN single point with density of states (10 atoms, 324 k-points, 1,792-point k-mesh for the density of states, spin-polarised): 35 s on 16 vCPUs (AMD EPYC)."]}}